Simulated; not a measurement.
{"conductor": "Nb3Al (A15)", "space_group": "Pm-3n (223)", "shape": "a free-standing (100) film with both faces ending in Al and Nb", "atoms_in_the_bare_cut's_repeat": "Al2Nb5", "nominal_thickness_nm_at_r²SCAN's_lattice": 0.46, "series": ["The (100) films of Nb3Al (A15) with both faces ending in Al and Nb"], "about": "The ballistic conductance counts the channels that are open along the current, with the atoms at rest. It's the most that this perfect periodic structure could pass, with ideal contacts, and isn't a resistivity: a real line conducts far less once it's longer than a mean free path, and roughness can scatter its surface's states most.", "method": "Plane-wave PAW DFT in VASP, in r²SCAN, PBEsol and RPBE, at 450 eV, with the datasets Al and Nb_pv, about 15 Å of vacuum and no dipole correction. The structure is r²SCAN's, and in PBEsol and RPBE it's scaled evenly to that method's own bulk volume, without being relaxed again. The self-consistent run, which gives the work function, has a Gaussian smearing of 0.06 eV, and k-points that span 60 Å or more. In its fixed potential we took the bands and their slopes at 405 k-points in r²SCAN, on a mesh that is 3 times as fine near the Fermi level. Our own script then continued each level linearly across its cell of that mesh, found the chemical potential at 300 K, and averaged the number of open channels over the electrons' energies. The bulk's values are calculated likewise, along the same direction. The nominal thickness is that of a layer that holds the conductor's atoms at the bulk's mean volume for an atom. The excess energy is at 0 K, over as much of the bulk crystal as its atoms make, with the rest as Al metal. That is a lower bound, as the conductor may form a richer compound before it can stand beside that element. 1 fΩ m² is 10⁻¹⁵ Ω m², and one quantum is 77.5 µS.", "structure_found_by": "It's a flat cut through the crystal. It keeps r²SCAN's bulk lattice along its plane, in the shortest repeat. PBEsol relaxed all its atoms, both as cut and from a shaken start with no symmetry. The shaken one ended no lower, to within 4 meV, so r²SCAN then relaxed the other. Longer repeats and other packings weren't searched, so it needn't be the lowest form, and a real film might reconstruct or break up. r²SCAN's relaxation has 0.1 eV of smearing, and k-points that span 40 Å or more. With those it also tried a start with parallel moments and one with mixed signs. The cell is 0.170 eV lower with moments, so it was relaxed again with them, and the other methods start from those. Each method's final run also started from larger moments, whose state is taken, with no further relaxation, if it's over 3 meV lower. Another magnetic order may be lower still.", "tests": "Our sums gave free electrons' exact conductance within 1% in one, two and three dimensions, but they can miscount at a node or a small gap, usually upwards, unless the mesh there is very fine. Several metals' bulk conductances are within about 1% of those that a second code, our DFT code, gave by another method, and CoSi's and CuAl2's within 3%. A finer mesh moved most tested bulks' by at most about 1%. In seven films, of Cu, Ru, Mo, NiAl, MoP, CoSi and NbAs, a cutoff of 600 eV, 5 Å more vacuum, denser k-points or a finer mesh for the bands moved r²SCAN's conductance by at most 1.1%, its excess energy by 0.4% and its work function by 0.03 eV (0.7%). ", "lab_check": "The conductance hasn't been checked against measurements. The work functions missed our check, on 24 clean faces of ten elements, in films of 1.5 nm or more, against Derry, Kern and Worth's recommended values (as arXiv:1902.07811 quotes them). On average r²SCAN's were 0.28 eV (5.9%) off, PBEsol's 0.20 eV (4.2%) and RPBE's 0.41 eV (8.7%), mostly too low, where our mark was 5%. Their changes between faces were 38 to 43% off, against a mark of 35%, though about 89% had the right sign.", "doubts": ["Some of these results are doubtful; see the notes after them."], "results": {"r²SCAN": {"ballistic_conductance_along": {"[010]": {"in_quanta_of_2e2_over_h_per_nm_of_width": 3.18, "per_area_of_the_cross_section_per_fOhm_m2": 0.541, "the_bulk's_per_fOhm_m2": 0.964, "over_the_bulk's": 0.561, "quanta_with_the_chemical_potential_shifted_by_eV": {"-0.2": 3.01, "-0.1": 3.14, "+0.1": 3.74, "+0.2": 3.95}, "percent_in_the_up_spin": 66, "conductivity_over_the_bulk's_if_all_states_had_one_lifetime": 0.741}, "[001]": {"in_quanta_of_2e2_over_h_per_nm_of_width": 3.18, "per_area_of_the_cross_section_per_fOhm_m2": 0.541, "the_bulk's_per_fOhm_m2": 0.964, "over_the_bulk's": 0.561, "quanta_with_the_chemical_potential_shifted_by_eV": {"-0.2": 3.01, "-0.1": 3.14, "+0.1": 3.74, "+0.2": 3.95}, "percent_in_the_up_spin": 66, "conductivity_over_the_bulk's_if_all_states_had_one_lifetime": 0.741}}, "density_of_states_at_the_chemical_potential_per_eV_and_atom_of_the_conductor": 0.732, "the_bulk's_density_of_states": 1.75, "work_function_eV": 4.24, "excess_energy_eV_per_atom": 0.988, "excess_energy_per_nominal_surface_J_m2": 2.05, "moments_in_the_atoms'_spheres_muB": {"least": 0.0, "most": 0.4, "sum": 1.67}}, "PBEsol": {"lengths_scaled_by": 0.9917, "ballistic_conductance_along": {"[010]": {"in_quanta_of_2e2_over_h_per_nm_of_width": 4.63, "per_area_of_the_cross_section_per_fOhm_m2": 0.795, "the_bulk's_per_fOhm_m2": 0.967, "over_the_bulk's": 0.822, "quanta_with_the_chemical_potential_shifted_by_eV": {"-0.2": 3.43, "-0.1": 4.1, "+0.1": 4.92, "+0.2": 4.85}, "percent_in_the_up_spin": 59, "conductivity_over_the_bulk's_if_all_states_had_one_lifetime": 1.01}, "[001]": {"in_quanta_of_2e2_over_h_per_nm_of_width": 4.63, "per_area_of_the_cross_section_per_fOhm_m2": 0.795, "the_bulk's_per_fOhm_m2": 0.967, "over_the_bulk's": 0.822, "quanta_with_the_chemical_potential_shifted_by_eV": {"-0.2": 3.43, "-0.1": 4.1, "+0.1": 4.92, "+0.2": 4.85}, "percent_in_the_up_spin": 59, "conductivity_over_the_bulk's_if_all_states_had_one_lifetime": 1.01}}, "density_of_states_at_the_chemical_potential_per_eV_and_atom_of_the_conductor": 1.36, "the_bulk's_density_of_states": 1.7, "work_function_eV": 4.22, "excess_energy_eV_per_atom": 1.036, "excess_energy_per_nominal_surface_J_m2": 2.18, "moments_in_the_atoms'_spheres_muB": {"least": -0.04, "most": 0.14, "sum": 0.52}}, "RPBE": {"lengths_scaled_by": 1.0073, "ballistic_conductance_along": {"[010]": {"in_quanta_of_2e2_over_h_per_nm_of_width": 4.29, "per_area_of_the_cross_section_per_fOhm_m2": 0.724, "the_bulk's_per_fOhm_m2": 0.961, "over_the_bulk's": 0.754, "quanta_with_the_chemical_potential_shifted_by_eV": {"-0.2": 2.87, "-0.1": 3.79, "+0.1": 4.36, "+0.2": 3.96}, "percent_in_the_up_spin": 60, "conductivity_over_the_bulk's_if_all_states_had_one_lifetime": 0.941}, "[001]": {"in_quanta_of_2e2_over_h_per_nm_of_width": 4.29, "per_area_of_the_cross_section_per_fOhm_m2": 0.724, "the_bulk's_per_fOhm_m2": 0.961, "over_the_bulk's": 0.754, "quanta_with_the_chemical_potential_shifted_by_eV": {"-0.2": 2.87, "-0.1": 3.79, "+0.1": 4.36, "+0.2": 3.96}, "percent_in_the_up_spin": 60, "conductivity_over_the_bulk's_if_all_states_had_one_lifetime": 0.941}}, "density_of_states_at_the_chemical_potential_per_eV_and_atom_of_the_conductor": 1.35, "the_bulk's_density_of_states": 1.91, "work_function_eV": 4.04, "excess_energy_eV_per_atom": 0.892, "excess_energy_per_nominal_surface_J_m2": 1.82, "moments_in_the_atoms'_spheres_muB": {"least": 0.0, "most": 0.35, "sum": 1.42}}, "PBEsol+SOC": {"no_result": "It's magnetic in PBEsol, and we added spin–orbit coupling only where there are no moments."}}, "agreement_on_the_conductance_per_area": {"[010]": {"range_across_methods_as_percent_of_their_mean": 37, "it_is": "below the bulk's in every method"}, "[001]": {"range_across_methods_as_percent_of_their_mean": 37, "it_is": "below the bulk's in every method"}}, "inside_the_film": {"about": "In r²SCAN.", "layers": 3, "spacings_of_the_top_layers_in_the_bulk_and_here_A": [[1.301, 1.199], [1.301, 1.199]]}, "structure_in_r²SCAN": {"repeat_A": [[5.2049, 0.0, 0.0], [0.0, 5.2049, 0.0]], "currents'_directions": {"[010]": [1.0, 0.0, 0.0], "[001]": [0.0, 1.0, 0.0]}, "atoms_A": [["Nb", 1.277, 0.0, 7.652], ["Nb", 3.928, 0.0, 7.652], ["Al", 2.602, 2.602, 7.498], ["Nb", 0.0, 2.602, 8.8], ["Nb", 2.602, 3.879, 9.948], ["Nb", 2.602, 1.326, 9.948], ["Al", 0.0, 0.0, 10.102]], "their_moments_muB": [0.4, 0.4, 0.0, 0.06, 0.4, 0.4, 0.0]}, "notes_on_the_results": {"doubts": ["It has moments in r²SCAN, unlike the bulk in these runs. r²SCAN tends to overestimate a metal's moments, so they may be too large or spurious.", "The methods differ by over half on the largest moment, which is part of their spread."]}, "run_times": ["r²SCAN relaxation of a bulk crystal, in VASP, 4 runs (1 to 8 atoms): 12 to 96 s each on 16 vCPUs (AMD EPYC).", "r²SCAN bands of a bulk crystal, in VASP (8 atoms): 322 s on 32 vCPUs (AMD EPYC).", "PBEsol relaxation of a bulk crystal, in VASP, 4 runs (1 to 8 atoms): 6 to 52 s each on 16 vCPUs (AMD EPYC).", "PBEsol bands of a bulk crystal, in VASP (8 atoms): 122 s on 32 vCPUs (Intel Xeon).", "RPBE relaxation of a bulk crystal, in VASP, 4 runs (1 to 8 atoms): 6 to 53 s each on 16 vCPUs (AMD EPYC).", "RPBE bands of a bulk crystal, in VASP (8 atoms): 113 s on 32 vCPUs (AMD EPYC).", "PBEsol bands with spin–orbit coupling of a bulk crystal, in VASP (8 atoms): 656 s on 32 vCPUs (AMD EPYC).", "PBEsol relaxation of a film, in VASP, 2 runs (7 atoms): 99 to 305 s each on 16 vCPUs (Intel Xeon).", "r²SCAN relaxation of a film, in VASP, 2 runs (7 atoms): 298 to 307 s each on 16 vCPUs (AMD EPYC).", "r²SCAN single point of a film, in VASP, 3 runs (7 atoms): 281 to 549 s each on 16 vCPUs (AMD EPYC).", "r²SCAN bands of a film, in VASP (7 atoms): 5,016 s on 16 vCPUs (Intel Xeon).", "r²SCAN single point of a bulk crystal, in VASP, 2 runs (1 to 8 atoms): 20 to 197 s each on 16 vCPUs (AMD EPYC).", "PBEsol bands of a film, in VASP (7 atoms): 2,997 s on 16 vCPUs (AMD EPYC).", "PBEsol single point of a film, in VASP (7 atoms): 135 s on 16 vCPUs (AMD EPYC).", "PBEsol single point of a bulk crystal, in VASP, 2 runs (1 to 8 atoms): 5 to 129 s each on 16 vCPUs (AMD EPYC).", "RPBE bands of a film, in VASP (7 atoms): 2,902 s on 16 vCPUs (Intel Xeon).", "RPBE single point of a film, in VASP (7 atoms): 176 s on 16 vCPUs (AMD EPYC).", "RPBE single point of a bulk crystal, in VASP, 2 runs (1 to 8 atoms): 37 to 91 s each on 16 vCPUs (AMD EPYC)."]}